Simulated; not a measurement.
{"material": "amorphous SiO₂/largely crystalline HfO₂ with an oxide layer of 75% Be and 25% Tb", "family": "dipole layers between amorphous silica and largely crystalline hafnia", "design": {"dopant": "Be", "codopant": "Tb", "share": 25}, "added_cations_1e14_per_cm2": {"Be": 5.44, "Tb": 1.81}, "method": "Learned potentials made this structure. NEP89 quenched the two films, and PET-MAD relaxed them, and then, with every mass set to 25 u, melted the middle of the stack at 5000 K, held it at 3200 K for 4.5 ps, cooled it to 1400 K in 9 ps and then to 100 K, and relaxed it. r²SCAN in our DFT code at 500 eV (PAW, Γ point, dipole correction) then relaxed it for up to 12 steps, towards 0.12 eV/Å. Atoms tagged 0 stayed where the potentials put them, and those tagged 2 moved as one body. The undoped stacks' and crystalline oxides' values were calculated beforehand in our DFT code, with the same PAW files. A threshold shift is the vacuum step of a blank, which is the same stack with a layer of HfO₂, less this stack's. The learned potential is poor for open 4f shells, so it melted Y in place of Tb, and only the DFT relaxation tells the two apart. There Tb is trivalent, with its 4f electrons held in the core, so their levels are left out of the gap.", "check_against_measurements": "This method missed its check: for six elements, differences between mean shifts were 0.32 V off, where 0.25 was allowed and predicting no change gives 0.44. That supports a large change's direction, and not its size. The other quantities are unchecked. No measured shift was compared for Be. No measured shift was compared for Tb.", "limits": "There is no silicon channel, gate metal or fixed charge, and the layer was put at the interface by hand. The potentials have no explicit long-range electrostatics. PET-MAD's energies favour large dipoles more than r²SCAN's do, so it probably exaggerates differences between layers. The slab's free faces can set its gap. The melt's height is fixed by an assumed volume for each oxide, which the added thickness mostly repeats.", "note": "This is one small glass. Its step scatters from glass to glass by 0.6 to 1.2 V, depending on the layer, so only the mean of many is a prediction. A state's shares are as our DFT code divides it among the atoms, and another division would give other shares.", "caution": "Some of these results are doubtful; see the notes after them.", "zero_of_the_shifts": "The blank only adds HfO₂ to HfO₂, which should shift nothing, yet its vacuum step lies 0.26 ± 0.05 V from that of the stack with no layer, for an unknown cause. So the zero of these shifts is unsure by about that much, and those from the blank were mostly more negative than the measured ones. This layer's mean shift is negative from the blank and positive from the stack with no layer, so the calculation doesn't show which way it moves a threshold.", "threshold_shift_of_all_cells_V": {"mean": -0.131, "standard_error": 0.073, "cells": 128, "mean_from_the_stack_with_no_layer": 0.133}, "r2SCAN": {"vacuum_step_hafnia_less_silica_eV": -0.496, "slab_gap_eV": 3.321, "highest_filled_state_shares": {"Si": 0.0, "O": 0.94, "Hf": 0.06, "Be": 0.0, "Tb": 0.0}, "lowest_empty_state_shares": {"Si": 0.0, "O": 0.42, "Hf": 0.58, "Be": 0.0, "Tb": 0.0}, "threshold_shift_V": -0.664, "largest_force_left_eV_per_angstrom": 0.473, "dopants": {"Be": {"effective_coordination_number": 3.02, "oxygen_bond_angstrom": 1.562, "share_of_its_oxygens_on_Si": 0.38, "share_of_its_oxygens_on_Hf": 0.62}, "Tb": {"effective_coordination_number": 4.41, "oxygen_bond_angstrom": 2.217, "share_of_its_oxygens_on_Si": 0.11, "share_of_its_oxygens_on_Hf": 0.67}}, "Si_O_Si_bridges": 40, "oxygens_on_one_Si": 16, "O_O_bonds": 0}, "structure_from_the_learned_potentials": {"cell_angstrom": [10.5, 10.5, 29.0], "elements": "Si Si O O Si O Si O Si Si O O O O O O Si O O Si O O Si O O O O O Si O O O O Si O O Si Si O O Si O Si Si O O Si Si O O O O O O Si O O O O O O O Si O O Si O Si Si O O Si O O O O O O Hf O Hf O O O Hf O O O O O O O Hf O O Hf O O O Hf O Hf Hf Hf Hf O Hf O Hf Hf O Hf O O O O O Hf O O Hf Hf O O Hf Hf O O O O O O O O O Hf Hf O O O Hf O Hf Hf Be Be O O Be O O Be O Tb Be O O O O Tb Be", "tags": "01010000111000011101111001001111111001100001110001010110001110011110111022211112211121111122122211112122122121122121211221212111121112221121111211111111111111111", "positions_angstrom": [[4.026, 0.804, 6.449], [7.879, 3.823, 12.149], [7.85, 9.579, 5.603], [7.641, 7.019, 10.229], [6.425, 9.243, 6.361], [7.815, 1.216, 8.817], [9.622, 6.257, 6.278], [5.628, 2.714, 9.097], [4.407, 7.576, 11.162], [2.748, 2.583, 11.024], [5.255, 7.036, 12.44], [0.784, 2.546, 5.758], [5.471, 4.987, 5.81], [0.204, 5.222, 5.578], [9.85, 6.064, 7.897], [5.185, 7.607, 9.738], [6.92, 2.062, 9.909], [1.988, 9.849, 9.766], [6.724, 6.075, 7.87], [6.364, 6.502, 9.396], [10.312, 4.375, 9.983], [3.635, 3.827, 10.521], [0.261, 4.23, 11.515], [9.876, 7.841, 5.932], [8.093, 5.905, 5.769], [6.496, 0.453, 13.954], [2.8, 4.302, 5.698], [1.184, 4.244, 7.771], [7.848, 7.004, 17.953], [6.483, 1.133, 11.184], [1.31, 6.441, 9.492], [2.24, 1.913, 9.653], [7.227, 5.215, 12.426], [4.753, 4.042, 9.379], [5.728, 5.15, 10.013], [3.598, 0.368, 7.983], [8.024, 10.09, 8.727], [1.632, 6.711, 11.046], [8.176, 3.853, 15.784], [4.524, 2.376, 6.293], [1.084, 0.961, 6.062], [5.212, 10.276, 5.977], [9.383, 9.387, 6.173], [7.951, 8.32, 11.182], [7.204, 2.703, 13.142], [3.413, 1.742, 12.192], [1.238, 4.073, 6.159], [2.177, 0.593, 8.772], [4.113, 4.438, 7.95], [6.789, 8.914, 12.115], [6.049, 7.687, 5.962], [3.209, 6.503, 11.137], [2.629, 0.649, 5.581], [8.33, 9.52, 10.16], [7.235, 1.057, 12.656], [6.734, 9.429, 7.963], [9.28, 9.691, 7.778], [1.032, 0.646, 7.649], [7.806, 3.254, 10.624], [1.355, 3.087, 11.733], [1.295, 8.199, 11.567], [10.432, 10.447, 5.48], [4.257, 4.004, 6.393], [3.773, 9.044, 11.548], [9.864, 5.515, 14.689], [2.231, 9.531, 11.325], [5.716, 8.342, 14.66], [0.467, 5.274, 8.791], [3.932, 0.216, 16.534], [9.261, 8.101, 12.072], [1.474, 0.07, 12.305], [6.55, 6.152, 6.276], [5.49, 9.776, 22.708], [7.956, 8.357, 21.365], [2.941, 9.9, 22.821], [8.776, 0.633, 12.495], [1.958, 9.566, 19.133], [0.196, 1.141, 20.798], [2.248, 1.669, 13.896], [10.464, 9.927, 22.864], [9.792, 1.353, 22.511], [3.6, 1.361, 17.683], [0.216, 8.295, 20.824], [3.786, 9.145, 16.969], [9.559, 4.69, 22.378], [1.214, 3.518, 14.397], [6.929, 2.656, 17.761], [5.367, 5.093, 20.711], [1.737, 3.202, 18.999], [0.224, 4.735, 20.698], [3.052, 6.557, 22.749], [7.98, 4.505, 21.194], [3.842, 8.61, 18.944], [0.556, 3.016, 22.658], [8.425, 6.383, 22.839], [6.712, 9.961, 21.138], [3.15, 6.304, 15.296], [3.107, 0.429, 15.176], [5.963, 5.149, 16.862], [6.973, 9.778, 15.493], [5.52, 1.301, 20.902], [5.089, 5.002, 18.649], [4.195, 8.239, 22.26], [1.885, 3.012, 21.132], [0.273, 8.468, 18.658], [2.708, 8.266, 20.845], [1.597, 9.963, 21.215], [0.427, 0.9, 14.613], [4.247, 1.053, 22.512], [10.268, 10.046, 15.858], [0.486, 8.268, 16.735], [9.617, 8.032, 22.416], [0.365, 6.442, 22.72], [5.31, 8.085, 20.586], [2.786, 4.804, 20.905], [6.958, 6.251, 19.122], [5.773, 1.743, 23.52], [5.54, 1.432, 18.726], [10.349, 10.478, 17.944], [8.643, 2.962, 23.22], [6.921, 6.331, 21.322], [0.407, 4.62, 18.518], [8.031, 0.873, 21.79], [8.853, 5.878, 17.265], [4.315, 4.94, 22.414], [2.697, 4.386, 15.643], [8.782, 9.339, 14.658], [5.083, 10.047, 19.241], [8.395, 0.522, 16.463], [3.471, 3.017, 22.583], [7.433, 0.463, 19.318], [8.807, 8.093, 18.662], [3.781, 2.972, 14.736], [5.544, 6.769, 22.696], [2.725, 1.148, 20.991], [1.679, 6.467, 21.151], [8.852, 1.228, 18.253], [9.396, 3.23, 18.171], [6.003, 4.296, 23.2], [3.601, 4.097, 17.349], [10.105, 9.674, 12.917], [6.895, 7.806, 16.838], [5.118, 6.81, 15.967], [6.832, 2.81, 22.28], [3.201, 2.858, 18.313], [5.906, 8.285, 13.141], [1.115, 6.576, 19.07], [9.54, 3.875, 12.559], [8.102, 3.583, 17.301], [0.866, 5.66, 12.016], [5.584, 0.481, 16.536], [8.919, 5.192, 15.844], [0.721, 8.818, 14.311], [0.951, 6.926, 15.187], [5.988, 5.788, 13.05], [4.529, 3.08, 19.274], [5.615, 5.443, 14.483], [1.065, 4.992, 16.714], [4.279, 6.776, 18.079], [6.078, 3.423, 15.299], [10.329, 4.175, 14.144]]}, "structure_after_r2SCAN": {"cell_angstrom": [10.5, 10.5, 29.0], "elements": "Si Si O O Si O Si O Si Si O O O O O O Si O O Si O O Si O O O O O Si O O O O Si O O Si Si O O Si O Si Si O O Si Si O O O O O O Si O O O O O O O Si O O Si O Si Si O O Si O O O O O O Hf O Hf O O O Hf O O O O O O O Hf O O Hf O O O Hf O Hf Hf Hf Hf O Hf O Hf Hf O Hf O O O O O Hf O O Hf Hf O O Hf Hf O O O O O O O O O Hf Hf O O O Hf O Hf Hf Be Be O O Be O O Be O Tb Be O O O O Tb Be", "tags": "01010000111000011101111001001111111001100001110001010110001110011110111022211112211121111122122211112122122121122121211221212111121112221121111211111111111111111", "positions_angstrom": [[4.026, 0.804, 6.449], [7.905, 3.805, 12.082], [7.85, 9.579, 5.603], [7.535, 7.076, 10.216], [6.425, 9.243, 6.361], [7.815, 1.216, 8.817], [9.622, 6.257, 6.278], [5.628, 2.714, 9.097], [4.365, 7.517, 11.205], [2.76, 2.532, 11.071], [5.315, 7.007, 12.412], [0.784, 2.546, 5.758], [5.471, 4.987, 5.81], [0.204, 5.222, 5.578], [9.85, 6.064, 7.897], [5.05, 7.545, 9.726], [6.914, 2.057, 9.891], [1.958, 9.869, 9.784], [6.724, 6.075, 7.87], [6.294, 6.506, 9.382], [10.251, 4.42, 9.974], [3.712, 3.745, 10.587], [0.24, 4.219, 11.486], [9.876, 7.841, 5.932], [8.093, 5.905, 5.769], [6.443, 0.57, 13.977], [2.8, 4.302, 5.698], [1.184, 4.244, 7.771], [7.624, 6.073, 18.088], [6.514, 1.101, 11.165], [1.404, 6.342, 9.525], [2.273, 1.908, 9.657], [7.271, 5.193, 12.397], [4.744, 4.021, 9.389], [5.708, 5.142, 10.011], [3.598, 0.368, 7.983], [8.024, 10.09, 8.727], [1.608, 6.657, 11.096], [7.696, 3.127, 16.064], [4.524, 2.376, 6.293], [1.084, 0.961, 6.062], [5.212, 10.276, 5.977], [9.383, 9.387, 6.173], [7.893, 8.339, 11.192], [7.258, 2.663, 13.047], [3.321, 1.618, 12.236], [1.238, 4.073, 6.159], [2.177, 0.593, 8.772], [4.113, 4.438, 7.95], [6.779, 8.95, 12.189], [6.049, 7.687, 5.962], [3.169, 6.436, 11.329], [2.629, 0.649, 5.581], [8.296, 9.532, 10.171], [7.273, 1.009, 12.633], [6.734, 9.429, 7.963], [9.28, 9.691, 7.778], [1.032, 0.646, 7.649], [7.792, 3.264, 10.555], [1.403, 3.181, 11.649], [1.226, 8.159, 11.489], [10.432, 10.447, 5.48], [4.257, 4.004, 6.393], [3.72, 8.986, 11.558], [9.534, 4.704, 14.824], [2.188, 9.474, 11.322], [5.85, 8.164, 14.737], [0.467, 5.274, 8.791], [3.824, -0.568, 16.509], [9.206, 8.012, 12.035], [1.434, -0.084, 12.402], [6.55, 6.152, 6.276], [5.116, 8.82, 22.715], [7.581, 7.401, 21.373], [2.566, 8.943, 22.829], [8.792, 0.514, 12.584], [1.696, 8.554, 19.097], [-0.343, 0.185, 20.681], [2.236, 1.164, 14.007], [10.089, 8.971, 22.872], [9.417, 0.397, 22.519], [3.273, 0.397, 17.728], [-0.15, 7.352, 20.824], [3.784, 8.316, 16.881], [9.184, 3.734, 22.386], [1.129, 2.979, 14.34], [6.19, 2.411, 18.17], [4.988, 4.141, 20.707], [1.212, 2.149, 19.045], [-0.156, 3.816, 20.714], [2.677, 5.601, 22.756], [7.606, 3.549, 21.202], [3.63, 7.727, 18.957], [0.181, 2.06, 22.665], [8.05, 5.426, 22.846], [6.337, 9.005, 21.146], [2.784, 5.71, 15.389], [3.199, -0.246, 15.07], [5.13, 4.367, 16.615], [6.905, 9.758, 15.391], [5.145, 0.344, 20.91], [4.769, 3.9, 18.625], [3.82, 7.283, 22.267], [1.51, 2.056, 21.14], [0.013, 7.457, 18.59], [2.333, 7.31, 20.853], [1.222, 9.006, 21.222], [0.475, 0.322, 14.876], [3.872, 0.097, 22.52], [10.135, 9.412, 15.986], [0.035, 7.405, 16.622], [9.243, 7.076, 22.424], [-0.01, 5.486, 22.728], [4.934, 7.154, 20.618], [2.411, 3.848, 20.912], [6.688, 5.298, 19.179], [5.398, 0.787, 23.527], [5.196, 0.616, 18.825], [10.217, 9.518, 18.044], [8.268, 2.006, 23.228], [6.546, 5.375, 21.329], [-0.023, 3.731, 18.534], [7.656, -0.084, 21.798], [8.747, 4.974, 17.514], [3.94, 3.984, 22.421], [2.485, 3.803, 15.857], [8.681, 9.127, 14.612], [5.006, 9.107, 19.236], [8.309, -0.04, 16.757], [3.097, 2.061, 22.59], [7.188, -0.145, 19.376], [8.522, 7.24, 18.754], [3.624, 2.426, 14.902], [5.169, 5.813, 22.703], [2.35, 0.192, 20.998], [1.304, 5.51, 21.158], [8.912, 0.347, 18.705], [8.914, 2.328, 18.347], [5.629, 3.339, 23.207], [3.083, 3.226, 17.627], [10.09, 9.47, 13.025], [6.695, 6.677, 16.903], [4.884, 6.309, 16.064], [6.458, 1.854, 22.288], [2.729, 1.896, 18.437], [5.971, 8.175, 13.217], [0.802, 5.61, 19.073], [9.548, 3.696, 12.462], [7.58, 2.704, 17.535], [0.75, 5.667, 12.076], [5.433, -0.105, 16.654], [8.694, 4.309, 16.053], [0.565, 8.294, 14.292], [0.657, 6.269, 14.942], [5.989, 5.71, 13.019], [3.955, 2.069, 19.468], [5.462, 5.231, 14.336], [0.711, 4.026, 16.754], [4.046, 5.978, 18.141], [5.792, 3.096, 14.978], [10.222, 3.551, 14.125]]}, "notes_on_the_results": {"known_limit": "Where our DFT code holds a lanthanide's 4f shell in the core, it uses pslibrary's PAW files with an added f projector. That projector was set by agreement with VASP, so a repeat in VASP isn't wholly independent. "}, "run_times": ["melt and quench of 2 cells with the learned potential PET-MAD, 64 runs (161 atoms): 2,638 to 6,477 s each on 4 vCPUs (AMD EPYC, Intel Xeon).", "r²SCAN relaxation in our DFT code, 128 runs (161 atoms): 132 to 972 s each on 16 vCPUs (AMD EPYC, Intel Xeon).", "HSE06 single point in our DFT code, 4 runs (161 atoms): 801 to 875 s each on 16 vCPUs (AMD EPYC, Intel Xeon)."]}